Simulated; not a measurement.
{"material": "amorphous Si₃₆Hf₃₄La₃₀ oxide", "family": "amorphous high-κ oxides", "design": {"base": "Hf", "second": "Si", "second_percent": 36, "third": "La", "third_percent": 30, "fourth": null, "fourth_percent": 0, "nitrogen": 0}, "nominal_atomic_percent": {"Hf": 11.93, "La": 10.53, "O": 64.91, "Si": 12.63}, "method": "One cell of this glass, which learned potentials quenched from the melt and DFT then relaxed. One cell's values scatter about the glass's. Springs kept the hot anions from pairing. So fast a quench leaves more disorder than a real glass has, and the composition may really crystallise or unmix. VASP then calculated the cells in r²SCAN+rVV10 at one k-point, without spin. A cell counts as relaxed if no force is over 0.15 eV/Å. A learned potential proposes how the ions follow a strain or a field, and directions in which it slides are pinned. That can leave one cell's modulus a fifth too high. The moduli are Voigt's averages, an upper bound. Neighbours are counted within 1.32 times the cation's usual distance to its three nearest anions, and their means are over the cations. The mean bond length averages each kind of bond's median. The formation energy is from the elements' crystals and molecules, whose runs had their own cutoff and k-meshes, with no correction. The electrons' responses are plain r²SCAN's. The spectrum is of independent electrons on a finer mesh, with the empty bands raised by HSE06's shift. Tauc's line is fitted where α is 30,000 to 200,000 per cm, and no gap is given where it ends well below the cells' lowest transitions. The index is at 633 nm, from ε∞ in a finite field, with that spectrum's dispersion.", "check_against_measurements": {"summary": "Against measurements on dense films and bulk glasses of oxides and oxynitrides, this method's mean error, and its root-mean-square error in a change, were: density 1% low and 5% (45 cases); Young's modulus 18% low and 21% (29 cases); index 1% high and 3% (34 cases); dielectric constant κ 3% low and 37% (76 cases); Tauc gap 13% low and 23% (31 cases, and 1 with no value). Over amorphous materials of all sorts, they were 1% high and 2% for 50 bond lengths, and 1% high and 13% for 53 coordination numbers. No formation energy or thermal conductivity was compared.", "properties": {"density": {"bar": "met", "least_change_taken_as_resolved": "12%"}, "Young's modulus": {"bar": "missed, with an error in a change of 21% (23% among films), against a bar of 11% and 64% for predicting no change", "least_change_taken_as_resolved": "26%"}, "refractive index": {"bar": "missed, with an error in a change of 4.1% among films, against a bar of 3.5% and 19% for predicting no change", "least_change_taken_as_resolved": "7%"}, "dielectric constant κ": {"bar": "missed, with an error in a change of 37% (45% among films), against a bar of 15% and 90% for predicting no change", "least_change_taken_as_resolved": "57%"}, "Tauc gap": {"bar": "missed, with an error in a change of 23%, against a bar of 9% and 39% for predicting no change", "least_change_taken_as_resolved": "26%"}, "mean bond length": {"bar": "missed, with an error in a change of 2.7% among films, against a bar of 2% and 22% for predicting no change", "least_change_taken_as_resolved": "4%"}, "mean coordination number": {"bar": "missed, with an error in a change of 13% (15% among films), against a bar of 10% and 69% for predicting no change", "least_change_taken_as_resolved": "17%"}}}, "atoms_in_the_cell": {"Hf": 12, "La": 10, "O": 65, "Si": 13}, "density_g_per_cm3": 5.857, "youngs_modulus_gpa": 89.209, "mean_coordination": 5.543, "mean_bond_length_angstrom": 2.113, "formation_energy_ev_per_atom": -3.464, "static_dielectric_constant": 13.335, "refractive_index": 1.857, "tauc_gap_ev": 6.072, "bulk_modulus_gpa": 76.895, "shear_modulus_gpa": 34.137, "electronic_dielectric_constant": 3.372, "hse06_gap_between_levels_at_gamma_ev": 5.882, "failures": [], "structure_from_the_learned_potential": {"cubic_cell_side_angstrom": 11.228, "positions_angstrom": {"Hf": [[7.696, 10.436, 8.784], [3.792, 2.747, 5.91], [11.081, 9.39, 10.423], [9.747, 7.18, 4.329], [9.876, 7.121, 1.188], [6.333, 2.48, 7.833], [1.715, 1.066, 9.271], [6.934, 5.929, 1.85], [0.968, 1.84, 5.923], [6.875, 7.573, 9.692], [7.084, 8.432, 6.489], [0.876, 4.159, 3.357]], "La": [[2.015, 7.437, 2.238], [10.47, 9.975, 6.882], [4.13, 6.506, 7.072], [11.029, 4.124, 10.878], [9.069, 5.59, 7.607], [3.799, 3.887, 10.264], [7.007, 0.025, 4.621], [7.724, 2.306, 0.953], [7.28, 4.016, 4.762], [3.464, 9.849, 4.863]], "O": [[7.942, 6.865, 0.228], [4.941, 6.654, 9.382], [10.898, 7.357, 10.741], [2.726, 5.04, 2.905], [10.779, 3.096, 4.72], [6.783, 9.15, 1.859], [11.178, 4.768, 8.44], [7.61, 3.765, 7.127], [7.357, 9.441, 10.578], [0.402, 5.89, 4.368], [3.138, 6.305, 0.212], [9.588, 1.724, 2.829], [4.791, 1.839, 1.33], [2.054, 3.147, 4.637], [4.887, 10.552, 0.573], [1.289, 9.264, 0.802], [7.244, 5.657, 9.098], [6.311, 6.65, 6.365], [2.871, 10.823, 8.503], [6.685, 1.956, 3.127], [2.536, 7.43, 4.729], [5.202, 7.997, 0.16], [7.059, 1.006, 8.922], [9.463, 9.185, 0.793], [1.813, 3.279, 7.167], [2.677, 5.236, 8.757], [3.083, 8.46, 9.777], [4.405, 3.174, 7.79], [5.691, 1.948, 5.911], [6.1, 4.933, 0.267], [3.622, 1.344, 10.366], [7.937, 0.111, 1.149], [8.443, 6.898, 2.799], [9.659, 10.188, 9.144], [8.081, 10.494, 6.82], [0.013, 7.881, 5.819], [6.196, 9.038, 8.321], [11.112, 5.386, 1.681], [4.156, 4.771, 5.325], [0.689, 0.022, 10.448], [4.173, 8.716, 2.49], [2.758, 0.976, 5.821], [1.609, 5.879, 6.661], [8.961, 5.583, 5.31], [8.424, 1.907, 5.16], [5.372, 5.554, 3.131], [10.743, 0.587, 5.055], [4.439, 3.078, 3.635], [4.747, 0.369, 3.644], [0.081, 0.104, 1.906], [10.034, 2.037, 0.336], [8.7, 8.599, 5.227], [8.568, 4.053, 10.616], [0.852, 9.099, 8.614], [5.757, 9.5, 5.4], [2.632, 0.331, 1.417], [1.79, 9.849, 3.276], [10.876, 7.862, 2.764], [0.461, 0.915, 7.626], [6.167, 3.308, 9.727], [7.814, 4.314, 2.395], [3.032, 8.614, 7.095], [8.353, 7.807, 8.191], [0.663, 2.735, 1.954], [1.607, 2.982, 10.053]], "Si": [[3.941, 7.31, 10.503], [7.953, 9.793, 0.835], [7.083, 4.546, 10.24], [1.467, 10.504, 1.846], [2.496, 9.272, 8.475], [10.782, 1.583, 1.673], [5.201, 9.158, 1.365], [9.827, 1.797, 4.436], [1.448, 4.728, 7.849], [1.209, 6.852, 5.431], [3.939, 0.638, 0.533], [4.106, 4.724, 3.685], [5.102, 1.753, 2.936]]}}, "structure_relaxed_by_dft": {"cubic_cell_side_angstrom": 11.185, "positions_angstrom": {"Hf": [[7.666, 10.409, 8.746], [3.766, 2.742, 5.941], [11.049, 9.366, 10.386], [9.692, 7.192, 4.295], [9.826, 7.093, 1.165], [6.33, 2.47, 7.797], [1.732, 1.077, 9.226], [6.877, 5.939, 1.841], [0.966, 1.819, 5.879], [6.83, 7.57, 9.648], [7.067, 8.434, 6.436], [0.836, 4.151, 3.348]], "La": [[1.985, 7.384, 2.241], [10.424, 9.971, 6.872], [4.101, 6.475, 7.03], [10.999, 4.087, 10.86], [9.059, 5.588, 7.576], [3.832, 3.87, 10.233], [7.155, 11.038, 4.288], [7.672, 2.293, 0.944], [7.225, 3.974, 4.751], [3.506, 9.827, 4.837]], "O": [[7.897, 6.876, 0.215], [4.921, 6.602, 9.33], [10.868, 7.33, 10.687], [2.687, 5.012, 2.897], [10.697, 3.1, 4.724], [6.733, 9.013, 1.875], [11.132, 4.73, 8.443], [7.606, 3.766, 7.106], [7.305, 9.464, 10.571], [0.377, 5.89, 4.331], [3.119, 6.243, 0.216], [9.531, 1.729, 2.821], [4.819, 1.83, 1.307], [2.017, 3.158, 4.642], [4.858, 10.484, 0.579], [1.306, 9.238, 0.799], [7.234, 5.67, 9.058], [6.264, 6.657, 6.323], [2.891, 10.786, 8.48], [6.675, 2.012, 3.122], [2.518, 7.393, 4.733], [5.174, 7.944, 0.137], [7.061, 1.024, 8.926], [9.425, 9.165, 0.79], [1.806, 3.228, 7.17], [2.681, 5.216, 8.731], [3.063, 8.41, 9.737], [4.395, 3.165, 7.827], [5.667, 2.051, 5.88], [6.07, 4.948, 0.251], [3.621, 1.333, 10.323], [7.845, 0.042, 1.449], [8.412, 6.866, 2.771], [9.621, 10.166, 9.138], [8.066, 10.447, 6.794], [11.163, 7.847, 5.829], [6.163, 9.017, 8.276], [11.078, 5.381, 1.677], [4.139, 4.734, 5.313], [0.7, 0.045, 10.414], [4.133, 8.629, 2.481], [2.758, 0.951, 5.766], [1.572, 5.822, 6.637], [8.909, 5.618, 5.293], [8.355, 1.813, 5.14], [5.339, 5.502, 3.123], [10.704, 0.568, 5.009], [4.353, 3.031, 3.598], [4.809, 0.317, 3.572], [0.071, 0.09, 1.934], [9.954, 1.969, 0.318], [8.62, 8.665, 5.085], [8.571, 4.098, 10.617], [0.853, 9.072, 8.576], [5.801, 9.503, 5.298], [2.625, 0.359, 1.435], [1.796, 9.814, 3.291], [10.825, 7.861, 2.733], [0.47, 0.877, 7.579], [6.207, 3.294, 9.705], [7.774, 4.314, 2.349], [3.038, 8.59, 7.055], [8.332, 7.817, 8.135], [0.634, 2.73, 1.929], [1.616, 2.978, 10.019]], "Si": [[3.911, 7.245, 10.449], [7.903, 9.739, 0.886], [7.087, 4.562, 10.203], [1.472, 10.468, 1.861], [2.497, 9.238, 8.439], [10.72, 1.561, 1.664], [5.156, 9.082, 1.357], [9.769, 1.786, 4.431], [1.445, 4.686, 7.844], [1.182, 6.822, 5.428], [3.934, 0.634, 0.537], [4.065, 4.678, 3.672], [5.102, 1.747, 2.928]]}}, "run_times": ["melt and quench on the learned potential PET-MAD-S 1.6 (with VASP's single points, to correct its pressure), 6 runs (97 to 102 atoms): 5,008 to 11,388 s each on 4 vCPUs (AMD EPYC, Intel Xeon).", "r²SCAN+rVV10 relaxation in VASP, 6 runs (97 to 102 atoms): 470 to 3,718 s each on 16 vCPUs (AMD EPYC, Intel Xeon).", "r²SCAN response to a field in VASP, 4 runs (97 to 102 atoms): 2,946 to 3,666 s each on 16 vCPUs (AMD EPYC).", "r²SCAN+rVV10 force constants in VASP, 4 runs (97 to 102 atoms): 942 to 1,214 s each on 16 vCPUs (AMD EPYC, Intel Xeon).", "r²SCAN+rVV10 elastic constants in VASP, 6 runs (97 to 102 atoms): 1,270 to 5,082 s each on 16 vCPUs (AMD EPYC, Intel Xeon).", "HSE06 levels in VASP, 4 runs (97 to 102 atoms): 301 to 557 s each on 16 vCPUs (AMD EPYC).", "r²SCAN optical spectrum in VASP, 4 runs (97 to 102 atoms): 803 to 1,188 s each on 16 vCPUs (AMD EPYC, Intel Xeon)."]}